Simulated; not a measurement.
{"formula": "BaAgIn", "space_group": "C2/m", "property": "relaxed structure and formation energy", "method": {"name": "r²SCAN", "program": "dft", "known_error": "On alloys and other crystals with few anions or none in our tests, it missed measured formation enthalpies by 0.05 eV per atom and volumes by 1.5% on average. Its competing phases and elements may have used any of our builds. Put on one zero, their energies agreed within 0.13 meV per atom in nine of ten, but about one magnetic run in fifty ended in another state."}, "notes": ["A learned potential took the relaxation's first steps, and DFT finished it. No distortion of lower symmetry was looked for, except any that an order of spins or orbitals brings, so the crystal may be unstable against one.", "The hull is built from a list of measured and predicted phases of these elements, in the same method. Most of those were relaxed by a learned potential and then loosely by DFT, which in a few left the potential's cell as it was.", "In our tests the cohesive energies of 22 transition metals missed by 0.4 eV per atom on average, and a compound carries its elements' errors in proportion.", "The states at the Fermi level are averaged over about 0.1 eV.", "The formation energy is relative to bcc Ba, fcc Ag and tetragonal In."], "structure": {"cell": {"a": 11.522, "b": 5.147, "c": 8.468, "beta": 133.17}, "sites": [["Ba", "4i", 0.0559, 0, 0.312], ["Ag", "4i", 0.3319, 0, 0.2604], ["In", "4i", 0.3317, 0, 0.8994]], "relaxed_in": "r²SCAN", "before_relaxation": {"source": "a calculated one from the Alexandria database", "space_group": "C2/m", "cell": {"a": 11.598, "b": 5.181, "c": 8.467, "beta": 132.73}, "sites": [["Ba", "4i", 0.057, 0, 0.3125], ["Ag", "4i", 0.3365, 0, 0.2685], ["In", "4i", 0.331, 0, 0.9012]]}}, "values": {"formation_energy_eV_per_atom": -0.415, "energy_above_hull_meV_per_atom": 58, "cohesive_energy_eV_per_atom": 2.85, "band_gap_eV": 0.0, "states_at_fermi_level_per_eV_per_atom": 0.43, "unenhanced_sommerfeld_coefficient_mJ_per_K2_per_mol_of_atoms": 1.02, "density_g_per_cm3": 6.53, "volume_Å3_per_atom": 30.52, "magnetic_order": "none", "dimensions_of_bonding": 3, "is_polar": false, "nearest_neighbours_Å": {"Ag–In": 2.92, "Ba–Ag": 3.45}, "neighbours": {"Ba": "6 Ag at 3.45 to 3.87 Å, 6 In (1 at 3.50, 3 at 3.63 and 2 at 3.83 Å) and 3 Ba (2 at 4.16 and 1 at 4.17 Å)", "Ag": "3 In (2 at 2.92 and 1 at 3.06 Å), 1 Ag at 3.16 Å and 6 Ba at 3.45 to 3.87 Å", "In": "3 Ag (2 at 2.92 and 1 at 3.06 Å), 1 In at 2.98 Å and 6 Ba (1 at 3.50, 3 at 3.63 and 2 at 3.83 Å)"}, "lowest_mixture_of_other_formulas": [{"formula": "BaAg2", "space_group": "P6/mmm", "share_of_atoms": 0.5, "formation_energy_eV_per_atom": -0.291, "structure_is_from": "the Materials Project"}, {"formula": "BaIn2", "space_group": "Imma", "share_of_atoms": 0.5, "formation_energy_eV_per_atom": -0.655, "structure_is_from": "the Materials Project"}], "energy_above_that_mixture_meV_per_atom": 58}, "notes_on_the_results": {"notes": ["Another structure of this formula, one from Alexandria in space group Pnma, lies 11 meV per atom below the crystal. That structure has a formation energy of −0.426 eV per atom and 29.8 Å³ per atom, and is listed with 12 atoms in its primitive cell. On its own mesh of k-points, that structure's gap is zero in r²SCAN.", "The BaAg₂ in the mixture lies 7 meV per atom below a measured form, which is in space group Imma (COD 2009180).", "No lower state came from starting with parallel spins."]}, "run_times": {"relaxation_and_ground_state": ["The learned potential PET-MAD, first guess at the structure, which DFT may not use (6 atoms): 14 s on 4 vCPUs (Intel Xeon).", "r²SCAN single point, 5 runs (6 atoms): from 10 s (48 k-points, spin-polarised) to 26 s (500 k-points) on 4 vCPUs (AMD EPYC), summing to 84 s.", "r²SCAN relaxation (6 atoms, 240 k-points, 7 steps): 16 s on 16 vCPUs (AMD EPYC).", "r²SCAN single point with band energies (6 atoms, 256 k-points, bands at 362 k-points): 12 s on 16 vCPUs (AMD EPYC).", "Together these used 14 vCPU-minutes."]}}